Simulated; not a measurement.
{"formula": "Rb2Ca2(SO4)3", "space_group": "P2_13", "property": "Bader charges", "method": {"name": "r²SCAN, with Bader's analysis of the density", "program": "our DFT code", "known_error": "In our tests on over 100 crystals, our DFT code's and VASP's mean charges of an element differed by 0.01 e in the median, and by about 0.3 e at most, in perchlorates, where our DFT code's match a calculation with all the electrons."}, "notes": ["A Bader charge is not an oxidation state: in a salt it's usually smaller, and in an alloy it also counts how the atoms share the space.", "Our own script averages the atoms' charges, and gives any maximum of the density on a bond between two like atoms of a non-metal or metalloid to those atoms.", "The remaining notes are on the crystal's structure and ground state.", "The gap in r²SCAN is typically 20 to 30% too narrow, by our tests."], "values": {"mean_charges_e": {"Rb": 0.91, "Ca": 1.69, "S": 4.1, "O": -1.46}, "mean_basin_volumes_Å3": {"Rb": 27.2, "Ca": 11.9, "S": 3.4, "O": 17.4}}, "structure": {"cell": {"a": 10.609}, "sites": [["Rb", "4a", 0.0499, 0.0499, 0.0499], ["Rb", "4a", 0.8153, 0.8153, 0.8153], ["Ca", "4a", 0.3309, 0.3309, 0.3309], ["Ca", "4a", 0.5915, 0.5915, 0.5915], ["S", "12b", 0.0105, 0.2237, 0.3754], ["O", "12b", -0.0001, 0.0927, 0.3285], ["O", "12b", 0.0102, 0.0675, 0.7401], ["O", "12b", 0.0371, 0.8113, 0.2219], ["O", "12b", 0.0935, 0.8573, 0.7533]], "relaxed_in": "r²SCAN", "starting_structure": "a measured one from the Crystallography Open Database"}, "ground_state": {"method": "r²SCAN", "program": "our DFT code", "energy_above_hull_meV_per_atom": 2, "magnetic_order": "none"}, "run_times": {"this_property": ["Our DFT code, r²SCAN single point with Bader charges (76 atoms, 32 k-points): 56 s on 16 vCPUs (Intel Xeon)."]}}